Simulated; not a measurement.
{"film": "amorphous In–Ga–Zn oxide (In:Ga:Zn = 2:1:1)", "defect": "one added H", "method": "Plane-wave PAW DFT in VASP 6.6.1, with the potentials In_d, Ga_d_GW, Zn, O and H, at 450 eV, in a periodic amorphous cell of about 72 metal atoms, made self-consistent at the one k-point (¼, ¼, ¼). Each run begins with a rough one in PBEsol, which in a charged cell gives a BRMIX warning, as it starts from neutral atoms. Every run is a single point at a structure that r²SCAN relaxed in our DFT code, in a cell that a learned potential had quenched. A defect's structure is a minimum from a search about one site. It needn't be the lowest there, nor its charge the stable one. The cell has one defect for about 100 O, and a uniform background cancels any charge. Its O are matched to the perfect film's by the least movement, which also names any vacant site, and a distance from the defect is from the nearest of that site and its H. r²SCAN and LAK are meta-GGAs, and HSE06 is a screened hybrid. A shift is a core electron's binding energy, as XPS sees it, less its element's mean in the perfect cell. An initial-state shift has no hole, and is that of the depth of r²SCAN's 1s level, for the metals too. A shift with the hole comes from the cost in total energy of taking an electron from one atom's O 1s, In 3d, Ga 2p or Zn 2p shell and out of the cell, while the valence electrons relax, without spin, and the atoms and the other core electrons are held. That cost less the 1s level's depth is set against its mean over eight O, or two atoms of that metal, drawn at random from the perfect cell, and the difference is added to the initial-state shift. A defect's cell is aligned with the perfect one on the levels of the half of the atoms that lie furthest from the defect. The atoms described are any hydroxyl's O, the nearest metal to any H on metal and, where electrons are trapped, the nearby metal or pair of metals whose spheres gain most s electrons in r²SCAN. Beside an H, those must also match the metals that hold the electrons in our DFT code. If that leaves no O or no metal, the most changed one is added, which is that within 4 Å whose 1s level the defect moves most, up or down. In, Ga and Zn count as bonded to O within 2.65, 2.35 and 2.5 Å, and to H within 2.45, 2.2 and 2.25, and H to O within 1.3.", "film's_making": "The film is modelled by 8 cubic, periodic and stoichiometric cells of 171 atoms, with no surface and no hydrogen of their own. A learned potential cooled each from a melt, at 10 K/ps from 1,900 to 700 K, at no pressure. r²SCAN relaxed the cells to zero pressure, though a cube keeps a shear stress of about 1 GPa, and aged them: it put a vacancy (neutral, and +2) or a proton at each O, or a hydride beside each metal atom, relaxed, undid that and relaxed again, and kept any form that was over 0.04 eV lower with no O–O or metal–metal bond. A wider search can still find lower ones. A sputtered or ALD film isn't made so, and its structure may differ.", "known_errors": "An initial-state shift can have the wrong sign beside a defect: in our first 450 or so defects, r²SCAN's hole added 0.4 to 1.0 eV at a hydroxyl, and took 0.3 to 1.0 eV from a metal with trapped electrons, 0.2 ± 0.1 from a hydride's metal and 0.1 ± 0.2 from an O beside a vacancy. Beside a charged defect that was alone, with no free carriers, the shifts would be roughly 0.2 eV higher for each positive charge and lower for each negative one, which can be 100% of them, and that isn't added. The few drawn atoms leave the zero of the shifts with a hole unsure by about 0.04 eV, or 8% of a shift of 0.5 eV. In five defects' cells, a cutoff of 600 eV or four k-points moved r²SCAN's shifts by at most 0.01 eV, or 2% of their mean size. Between gases, such shifts were within about 5% of those of PySCF with all electrons, though each metal had only two or three gases. No larger cell was tried, and no second code has repeated a film.", "lab_check": "Against hydroxyls' measured O 1s shifts in eight crystalline hydroxides and oxyhydroxides, r²SCAN's were 14% (0.16 eV) off on average, mostly too small, which passes our bar of 25%. LAK's and HSE06's were 12% off. In amorphous InGaZnO₄, ZnGa₂O₄ and ZnAl₂O₄, seven separations of O 1s from a metal's line, less the same in that metal's own oxide, were 92% (0.23 eV) off in r²SCAN, which misses that bar, though the sources themselves scatter by 0.1 to 0.3 eV. The shifts of metal–metal bonds in GaSe and InSe had the right sign and were 33% too small, but are too few for a test. No shift at a vacancy or a hydride was checked.", "series": "XPS shifts: added H atoms in amorphous In–Ga–Zn oxide (In:Ga:Zn = 2:1:1)", "cell": {"name": "cell 2, site 107", "atoms_with_no_defect": "In36 Ga18 Zn18 O99", "side_Å": 13.01, "film's_density_g/cm³": 6.1}, "charge": "−1", "hydrogen_is": "H on metal", "atoms_within_4_Å_of_the_defect_or_described_below,_by_their_numbers_in_this_cell,_xyz_in_Å": "H 171: 0.00 0.00 0.00; Zn 57: 0.64 1.39 0.59; In 1: -0.96 -1.44 0.59; O 100: 2.40 0.62 1.00; O 96: -2.79 -0.41 -0.18; O 151: -0.90 -2.34 -1.45; O 166: 0.81 -2.63 1.05; O 106: 1.06 2.64 -0.79; O 91: -1.50 -0.83 2.58; O 107: 0.05 2.10 2.29; O 149: -1.71 2.69 -0.01; O 117: 2.58 0.19 -1.89; In 32: 2.41 -1.42 1.60; In 8: -2.18 -0.95 -2.40; O 110: -0.27 -0.05 -3.38; Ga 48: -3.14 1.48 -0.31; In 31: -0.31 0.45 3.63; Ga 39: 1.57 0.24 -3.38; Ga 53: -0.50 3.56 -1.12; O 164: -2.73 1.09 -2.44; In 22: 3.04 2.10 -1.08; O 156: 1.47 -0.72 3.51", "about_this_form": ["This form came from a search for H on metal, which usually isn't the lowest at this charge: in r²SCAN a hydroxyl beside a metal–metal bond is often lower.", "The film doesn't go back once this defect is undone, so its changes include a lasting rearrangement."], "atoms": [{"line": "O 1s of atom 117", "is": "the most changed O within 4 Å", "neighbours_(and_how_many_O_each_metal_has)": "Ga at 1.80 Å (4 O), Zn at 1.96 Å (4 O), In at 2.12 Å (6 O)", "from_the_defect_Å": 3.21, "in_the_perfect_film": "Ga at 1.83 Å (4 O), Zn at 1.87 Å (3 O), In at 2.12 Å (5 O)", "moved_from_there_Å": 0.14, "initial-state_shift_in_r²SCAN_eV": -0.42, "of_which_the_change_from_the_perfect_film_eV": -0.58, "shift_with_the_hole_eV": {"r²SCAN": -0.32, "LAK": -0.33, "HSE06": -0.33}}, {"line": "Zn 2p of atom 57", "is": "the nearest metal to an H on metal", "neighbours": "O at 1.92, 1.93 and 1.96 Å; H at 1.64 Å; nearest metal Ga at 2.99 Å", "from_the_defect_Å": 1.64, "in_the_perfect_film": "O at 1.89, 1.92, 1.94 and 2.13 Å; nearest metal In at 2.90 Å", "moved_from_there_Å": 0.42, "initial-state_shift_in_r²SCAN_eV": 0.15, "of_which_the_change_from_the_perfect_film_eV": 0.26, "shift_with_the_hole_eV": {"r²SCAN": -0.29, "LAK": -0.39, "HSE06": -0.29}}], "other_atoms_within_4_Å": {"columns": "the atom (and its neighbours), its distance from the defect in Å, its initial-state shift in r²SCAN, and the change in that from the perfect film, in eV", "rows": ["In 1 (5 O and 1 H, was 6 O) 1.83 0.10 0.16", "O 100 (In3Zn) 2.67 -0.38 -0.31", "O 96 (In2GaZn) 2.83 -0.01 -0.17", "O 151 (In3Zn) 2.90 -0.07 -0.17", "O 166 (In2Ga) 2.95 0.59 0.31", "O 106 (InGaZn) 2.96 -0.38 0.00", "O 91 (In3) 3.10 -0.06 0.27", "O 107 (In3Zn) 3.10 0.22 0.00", "O 149 (InGa2) 3.19 -0.06 0.05", "In 32 (5 O) 3.22 0.63 0.09", "In 8 (6 O) 3.38 -0.09 -0.01", "O 110 (In2GaZn) 3.39 -0.06 -0.09", "Ga 48 (5 O, was 4 O) 3.49 -0.25 0.10", "In 31 (5 O, was 6 O) 3.67 0.04 0.08", "Ga 39 (4 O) 3.74 -0.37 -0.15", "Ga 53 (4 O) 3.76 -0.39 0.00", "O 164 (InGaZn2, was InZn2) 3.82 -0.21 0.30", "In 22 (6 O, was 5 O) 3.85 -0.32 -0.20", "O 156 (In2GaZn) 3.88 0.56 -0.03"]}, "initial-state_shifts_in_r²SCAN_of_the_cell's_99_O": {"mean_change_from_the_perfect_film_of_the_12_within_4_Å_eV": -0.04, "greatest_eV": {"here": 0.59, "at_the_same_sites_in_the_perfect_film": 1.22}, "number_over_+0.8_eV": {"here": 0, "at_the_same_sites_in_the_perfect_film": 1}}, "rough_addition_to_the_shifts_beside_the_defect_if_it_were_alone,_with_no_background_or_free_carriers,_as_a_point_charge_in_the_film's_calculated_static_permittivity_eV": -0.19, "mean_seconds_for_one_hole_on_16_vCPUs,_with_the_last_two_starting_from_r²SCAN's_orbitals": {"the start in PBEsol": 340, "r²SCAN": 598, "LAK": 868, "HSE06": 3910}, "run_times": ["r²SCAN ground state, with core levels and field gradients, in VASP, 2 runs (171 to 172 atoms): 487 to 603 s each on 16 vCPUs (AMD EPYC, Intel Xeon).", "single points with a core hole in r²SCAN, then LAK, then HSE06, in VASP, 2 runs (172 atoms): 5,653 to 5,784 s each on 16 vCPUs (AMD EPYC).", "LAK ground state, with core levels and field gradients, in VASP (172 atoms): 1,387 s on 16 vCPUs (Intel Xeon).", "HSE06 ground state, with core levels and field gradients, in VASP (172 atoms): 3,500 s on 16 vCPUs (Intel Xeon)."]}